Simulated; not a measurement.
{"formula": "Zn5Te4Se", "space_group": "P3m1", "property": "band gap", "method": {"name": "HSE06, without phonons or spin–orbit coupling, but for the values that name the coupling", "program": "dft", "known_error": "In our tests on 150 semiconductors to which it gave 1 to 4 eV, HSE06 missed the measured gap by 0.3 eV on average, and was up to about 1 eV too narrow in ionic ones."}, "notes": ["The change that spin–orbit coupling makes to the gap is from HSE06 made self-consistent with it.", "HSE06's band edges weren't searched for again with the coupling, so its gap with that may really be narrower.", "In our tests on 16 gaps under 4 eV, HSE06 with the coupling was 0.2 eV narrower than measured on average, and it can be 1 eV narrower in an ionic crystal."], "caution": "The crystal's structure or ground state is in some doubt; see the notes after the results.", "structure": {"cell": {"a": 4.231, "c": 34.802}, "sites": [["Zn", "1a", 0, 0, 0], ["Zn", "1a", 0, 0, 0.193], ["Zn", "1a", 0, 0, 0.3863], ["Zn", "1a", 0, 0, 0.5911], ["Zn", "1a", 0, 0, 0.7955], ["Zn", "1b", "1/3", "2/3", 0.1024], ["Zn", "1b", "1/3", "2/3", 0.2957], ["Zn", "1b", "1/3", "2/3", 0.4888], ["Zn", "1b", "1/3", "2/3", 0.6933], ["Zn", "1b", "1/3", "2/3", 0.8978], ["Te", "1a", 0, 0, 0.0756], ["Te", "1a", 0, 0, 0.2689], ["Te", "1a", 0, 0, 0.4622], ["Te", "1a", 0, 0, 0.6666], ["Te", "1a", 0, 0, 0.8711], ["Te", "1b", "1/3", "2/3", 0.5644], ["Te", "1b", "1/3", "2/3", 0.7689], ["Te", "1b", "1/3", "2/3", 0.9733], ["Se", "1b", "1/3", "2/3", 0.1728], ["Se", "1b", "1/3", "2/3", 0.3661]], "relaxed_in": "r²SCAN+rVV10", "starting_structure": "a calculated one from the Alexandria database"}, "values": {"band_gap_eV": 1.51, "gap_type": "direct", "valence_top_at": "Γ", "conduction_bottom_at": "Γ", "least_direct_gap_eV": 1.51, "band_gap_with_spin_orbit_eV": 1.2, "least_direct_gap_with_spin_orbit_eV": 1.2}, "ground_state": {"method": "r²SCAN+rVV10", "program": "dft", "energy_above_hull_meV_per_atom": 23, "band_gap_eV": 1.03, "band_gap_with_spin_orbit_eV": 0.75, "magnetic_order": "none"}, "notes_on_the_results": {"notes": ["The remaining notes are on the crystal's structure and ground state.", "The ground state's band edges weren't searched for again with spin–orbit coupling, so its gap with that may be too wide."]}, "run_times": {"this_property": ["HSE06 single point with band energies (20 atoms, 49 k-points, bands at 1 k-point): 47 s on 32 vCPUs (AMD EPYC).", "HSE06 single point (20 atoms, 16 k-points): 19 s on 16 vCPUs (AMD EPYC).", "HSE06+SOC single point (20 atoms, 16 k-points): 2.4 min on 32 vCPUs (AMD EPYC).", "Together these used 1.8 vCPU-hours."]}}